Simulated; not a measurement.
{"formula": "Ba4Zn3", "space_group": "R-3m", "property": "relaxed structure and formation energy", "method": {"name": "r²SCAN", "program": "dft", "known_error": "On alloys and other crystals with few anions or none in our tests, it missed measured formation enthalpies by 0.05 eV per atom and volumes by 1.5% on average. Its competing phases and elements may have used any of our builds. Put on one zero, their energies agreed within 0.13 meV per atom in nine of ten, but about one magnetic run in fifty ended in another state."}, "notes": ["A learned potential took the relaxation's first steps, and DFT finished it. No distortion of lower symmetry was looked for, except any that an order of spins or orbitals brings, so the crystal may be unstable against one.", "The hull is built from a list of measured and predicted phases of these elements, in the same method. Most of those were relaxed by a learned potential and then loosely by DFT, which in a few left the potential's cell as it was.", "The states at the Fermi level are averaged over about 0.1 eV.", "A label such as Ba1 counts that element's sites, in the structure's order.", "The formation energy is relative to bcc Ba and hcp Zn.", "Our list of phases has no other structure of this formula, so none was compared."], "caution": "Some of these results are doubtful; see the notes after them.", "values": {"formation_energy_eV_per_atom": -0.116, "energy_above_hull_meV_per_atom": 57, "cohesive_energy_eV_per_atom": 1.91, "band_gap_eV": 0.0, "states_at_fermi_level_per_eV_per_atom": 0.98, "unenhanced_sommerfeld_coefficient_mJ_per_K2_per_mol_of_atoms": 2.31, "density_g_per_cm3": 4.54, "volume_Å3_per_atom": 38.95, "magnetic_order": "ferromagnetic", "kind_of_order_is_decided_in_this_method": false, "net_moment_μB_per_formula_unit": 0.17, "dimensions_of_bonding": 3, "is_polar": false, "nearest_neighbours_Å": {"Ba–Zn": 3.45}, "neighbours": {"Ba1": "5 Zn (1 at 3.47, 3 at 3.52 and 1 at 3.61 Å) and 6 Ba (3 at 4.08 and 3 at 4.16 Å)", "Ba2": "7 Zn (1 at 3.45, 3 at 3.52 and 3 at 3.55 Å) and 6 Ba (3 at 4.02 and 3 at 4.08 Å)", "Zn1": "8 Ba (2 at 3.47 and 6 at 3.52 Å) [cube]", "Zn2": "8 Ba at 3.45 to 3.61 Å"}, "lowest_mixture_of_other_formulas": [{"formula": "Ba2Zn", "space_group": "I4/mmm", "share_of_atoms": 0.643, "formation_energy_eV_per_atom": -0.149, "structure_is_from": "the Materials Project"}, {"formula": "Ba2Zn3", "space_group": "Immm", "share_of_atoms": 0.357, "formation_energy_eV_per_atom": -0.215, "structure_is_from": "Alexandria"}], "energy_above_that_mixture_meV_per_atom": 57}, "structure": {"cell": {"a": 5.782, "c": 28.247}, "sites": [["Ba", "6c", 0, 0, 0.1228], ["Ba", "6c", 0, 0, 0.3729], ["Zn", "3a", 0, 0, 0], ["Zn", "6c", 0, 0, 0.2506]], "relaxed_in": "r²SCAN", "before_relaxation": {"source": "a calculated one from the Alexandria database", "space_group": "R-3m", "cell": {"a": 5.827, "c": 28.479}, "sites": [["Ba", "6c", 0, 0, 0.1228], ["Ba", "6c", 0, 0, 0.373], ["Zn", "3a", 0, 0, 0], ["Zn", "6c", 0, 0, 0.2505]]}}, "notes_on_the_results": {"notes": ["The relaxed crystal is itself among the listed phases, one from Alexandria.", "The magnetic order is undecided, since the lowest states are too close to rank with confidence. DFT often gives a metal weak moments that the real one lacks, so this one's may not be real."]}, "run_times": {"relaxation_and_ground_state": ["The learned potential PET-MAD, first guess at the structure, which DFT may not use (7 atoms): 13 s on 4 vCPUs (Intel Xeon).", "r²SCAN single point, 6 runs (7 atoms): from 7 s (108 k-points, light settings) to 29 s (108 k-points, spin-polarised, light settings) on 4 vCPUs (AMD EPYC), summing to 1.9 min.", "r²SCAN single point, 4 runs (14 atoms, spin-polarised, light settings): from 10 s (98 k-points) to 23 s (54 k-points) on 16 vCPUs (AMD EPYC), summing to 61 s.", "r²SCAN relaxation, 4 runs (7 atoms): from 11 s (392 k-points, 4 steps) to 39 s (196 k-points, spin-polarised, 5 steps) on 16 vCPUs (AMD EPYC), summing to 1.8 min.", "r²SCAN single point with band energies (7 atoms, 392 k-points, bands at 98 k-points, spin-polarised): 34 s on 16 vCPUs (AMD EPYC).", "Together these used 63 vCPU-minutes."]}}